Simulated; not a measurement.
{"title": "CHF₃ breaking the last Si–O back bond of (*O)SiF₃, on α-cristobalite SiO₂(101) with 4.9 single silanols per nm² (after 2 HF)", "sort": "cleavage of the last back bond", "process": "chemical etching, by neutral molecules or atoms in a vacuum, with no ions, light or solvent", "equation": "(*O)SiF₃ + CHF₃(g) → *OCHF₂ + SiF₄(g)", "notation": "A star marks an atom that is bound to the rest of the solid, a dot a dangling bond, and (g) one molecule or atom in the gas.", "surface": "α-cristobalite SiO₂(101) with 4.9 single silanols per nm². On the reacting Si atom, F took the place of OH. The surface had already been through (*O)₃SiF + HF(g) → (*O)₂SiF₂ + *OH. Then came (*O)₂SiF₂ + HF(g) → (*O)SiF₃ + *OH. Each earlier step gave the lowest such product that a search found, whatever its barrier.", "molecules": ["CHF₃, trifluoromethane"], "series": [{"series": "A molecule breaks one of a surface atom's bonds (the proton's relay: none; the surface: α-cristobalite SiO₂(101) with 4.9 single silanols per nm²; the site: 1; the bond: to *O (a back bond); the atom's end groups: F₃; the atom's bonds to the solid: 1; the earlier steps: 2 × HF)", "what_changes": "the etchant", "here": "CHF₃"}, {"series": "A molecule breaks one of a surface atom's bonds (the etchant: CHF₃; the proton's relay: none; the atom's end groups: F₃; the atom's bonds to the solid: 1; the earlier steps: 2 × HF; the kind of bond: one to the solid)", "what_changes": "the surface and its site", "here": "α-cristobalite SiO₂(101) with 4.9 single silanols per nm²; site 1; (*O)SiF₃; bond to *O (a back bond)"}, {"series": "A molecule breaks one of a surface atom's bonds (the etchant: CHF₃; the proton's relay: none; the surface: α-cristobalite SiO₂(101) with 4.9 single silanols per nm²; the site: 1; the atom's end groups at first: F; the kind of bond: one to the solid; the earlier steps' gas: HF)", "what_changes": "the number of earlier steps on that atom", "here": "2, (*O)SiF₃, bond to *O (a back bond)"}], "method": {"slab": "The slab was cut from the bulk crystal, with two sheets of tetrahedra. Its lowest layers are held at the bulk's places, and their cut bonds are capped with H. Its top was annealed with the learned potential PET-MAD-S 1.6, and r²SCAN+rVV10 then chose among several forms. For this record DFT relaxed all but the 40 held atoms of the slab's 115 (Si₃₂H₁₇O₆₃F₃), in a periodic cell of 12.86 by 12.86 Å at 99° (1.63 nm²) that is 25 Å high. The cell's sides and the held atoms' places were set beforehand, with our DFT code, another plane-wave PAW code.", "dft": "Plane-wave PAW DFT in VASP 6.6.1, with a cutoff of 500 eV, the Γ point alone, Gaussian smearing of 0.01 eV and a dipole correction. Each gas is one molecule in a box, at the same cutoff. The PAW datasets are VASP's C_GW_new, F_GW_new, H_GW, O_GW_new and Si, whose projectors are applied in real space on slabs. Structures were converged on r²SCAN+rVV10's own forces, to 0.03 eV/Å unless a doubt says otherwise, by our optimiser, in which a learned potential only chooses the next point. Each energy is then a single point from a fresh start, with its total moment held at a whole number. Where a closed shell on a slab had orbitals that polarise easily, or a narrow gap, a start with opposed moments was tried too, and a triplet if that won, if the gap was narrow or, in r²SCAN+rVV10, if one atom had filled and empty levels close together. A molecule with a small gap was tried at other total moments. Other methods began from r²SCAN+rVV10's moments, and on a slab kept an open shell's total. The lowest state is given, and that search can miss a lower one. The values in HSE06-D3(BJ), rev-vdW-DF2 and RPBE are such single points on r²SCAN+rVV10's structures, and not those methods' own minima or saddles. RPBE has no dispersion term, so can put a state that dispersion binds, as it does a large adsorbed molecule, far too high. Short launches in RPBE start each run, seed its spins, and print the charges of r²SCAN+rVV10's orbitals, which they then hold still. Their energies and forces, of which VASP can warn, aren't used. HSE06's exact exchange is on VASP's coarser grid (PRECFOCK = Fast), which by an estimate puts about 1% of such cases off by 0.02 to 0.05 eV, or over 10% of a small value.", "search": "Paths were searched with the potential PET-MAD (PET-MAD-S 1.6, learned from r²SCAN without spin), with D3(BJ) added. From 1 choice of reacting atoms it relaxed 179 poses with the bonds half made, tried to climb from 27 of them to saddles, and drove the bonds from 16 other starts, and found 13 paths, repeats included. 2 of the lowest paths were then tried in DFT. The record gives one that runs downhill from the gas if there is one, and otherwise the lowest, preferring those without side reactions. Each saddle has a negative curvature in DFT, and was followed down on both sides. A lower path, or another reaction altogether, may exist. Any barrier between the gas and the path's start wasn't searched for in DFT. Beside those counts, a second search from 40 new starts, with another learned potential, offered DFT one further path. The path that is given came from it. The lowest product was also sought by a second search, from new starts.", "clusters": "A value “on a cluster” is the slab's in HSE06-D3(BJ), plus the named method's less HSE06-D3(BJ)'s on CH8F6O2Si3, which is cut from each structure around the reacting atoms, with H on its 6 cut bonds. A gas is its own cluster. Those runs are PySCF's, all-electron and scalar-relativistic (X2C), with density fitting and no counterpoise correction. The functionals are in x2c-TZVPPall with added diffuse functions, and the VV10 and rVV10 terms are evaluated on densities that were converged without them. Whatever the cluster leaves out, such as most of a molecule's binding by dispersion, stays the hybrid's. As a test of the cut, the change from r²SCAN+rVV10 to HSE06-D3(BJ) in the barrier differs by 0.02 eV between cluster and slab, or 1% of that value. In six steps of deposition, ωB97M-V's values on a cluster lay a mean 0.07 eV (6%) from its values on the whole slab in our DFT code, mostly binding more, and 0.19 eV (25%) for one adsorption.", "zero_point_terms": "They are harmonic, from the vibrations of 11 atoms at and around the reacting bonds, with all the others held. DFT's are from central differences of 0.03 Å, which soften the turning of an X–H, so that a free H₂'s or HF's reads up to about 200i cm⁻¹. "}, "known_errors": ["Where 17 saddles from the same search were set against experiments, mostly for small molecules on silicon and metals, r²SCAN+rVV10's energy from the gas was off by 0.38 eV on average (70% of their mean size), and too low in 16. Against seven measured activation energies of eliminations from silanes, halodisilanes and germanes in the gas, r²SCAN+rVV10 with zero-point terms was off by 0.18 eV on average (8%), and missed our mark on the changes between like reactions (0.28 eV off, or about 100% of their mean size). On those molecules ωB97M-V (7%) and CCSD(T) (5%) met our marks. The highest step of one atom's removal didn't predict the measured activation energies of eight whole etches of Si and SiO₂, and missed our mark. Three of those, all by halogens or their atoms, had a stage for which no path to a stable product was found, and the other five were off by 0.8 eV on average (about 80%). These checks, and any counts of repeated searches, are from calculations in our DFT code, another code. The quickest 26 of 28 steps that were searched afresh in both codes had the same sort of outcome, though in one a search found only a part of the path. Their r²SCAN+rVV10 barriers and other energies differed by a mean 0.018 eV (under 2%), and by at most 0.05 eV but for two reaction energies (0.13 and 0.28 eV), whose searches probably found different products. The other 2 weren't compared.", "In a random 44 steps with a whole barrier, a harder search from another seed moved that by a mean 0.04 eV (3%), and lowered no highest saddle by over 0.05 eV, but in two it found only a barrier 0.3 or 0.5 eV (5 or 48%) higher. Of eight with a partial or stray path, it lowered one by 1.05 eV (75% of those barriers' mean). Of 11 with no barrier, it gave a saddle in one. ", "Energies are electronic ones, extrapolated to no smearing, with no zero-point, thermal or entropy terms and no spin–orbit coupling. They hold for this slab and coverage, and the slab's size wasn't varied for this case.", "A surface that earlier steps prepared may not be in its lowest form. "], "reacting_bonds": {"mechanism_searched": "The reacting Si atom gains F, and the O atom from which it parts gains CHF₂.", "site_and_mechanism": "directly", "bonds_to_form": ["Si81–F118", "O85–C116"], "bonds_to_break": ["F118–C116", "Si81–O85"]}, "outcome": "One saddle was found on the path.", "values": [{"quantity": "barrier", "definition": "The energy of the saddle less that of the adsorbed complex. The path itself starts 0.08 eV above the latter, and no barrier between those two was calculated.", "eV": {"r²SCAN+rVV10": 2.47, "HSE06-D3(BJ)": 2.82, "rev-vdW-DF2": 2.51, "RPBE": 3.4, "ωB97M-V on a cluster": 2.61}, "agreement": "The slab's 3 methods with dispersion span 0.35 eV, or 14% of r²SCAN+rVV10's value.", "zero_point_term_to_add_eV": {"r²SCAN+rVV10": -0.06}}, {"quantity": "saddle's energy from the gas", "definition": "The energy of the saddle less that of the reactants apart. It's negative where the saddle lies below the gas's level.", "eV": {"r²SCAN+rVV10": 2.09, "HSE06-D3(BJ)": 2.52, "rev-vdW-DF2": 2.19, "RPBE": 3.45, "ωB97M-V on a cluster": 2.33}, "agreement": "The slab's 3 methods with dispersion agree on the sign, and span 0.43 eV, or 21% of r²SCAN+rVV10's value. RPBE, without dispersion, has the same sign as r²SCAN+rVV10.", "zero_point_term_to_add_eV": {"r²SCAN+rVV10": -0.04}}, {"quantity": "reverse barrier", "definition": "The energy of the saddle less that of the path's end.", "eV": {"r²SCAN+rVV10": 2.64, "HSE06-D3(BJ)": 2.86, "rev-vdW-DF2": 2.63, "RPBE": 3.28, "ωB97M-V on a cluster": 2.71}, "agreement": "The slab's 3 methods with dispersion span 0.23 eV, or 9% of r²SCAN+rVV10's value.", "zero_point_term_to_add_eV": {"r²SCAN+rVV10": -0.07}}, {"quantity": "largest rise", "definition": "Each method's own largest rise from one state to a later one, between the reactants and the products, among the states that it calculated. In r²SCAN+rVV10 it's from the adsorbed complex to the saddle.", "eV": {"r²SCAN+rVV10": 2.47, "HSE06-D3(BJ)": 2.82, "rev-vdW-DF2": 2.51, "RPBE": 3.45, "ωB97M-V on a cluster": 2.61}, "agreement": "The slab's 3 methods with dispersion span 0.35 eV, or 14% of r²SCAN+rVV10's value.", "zero_point_term_to_add_eV": {"r²SCAN+rVV10": -0.06}}, {"quantity": "adsorption energy", "definition": "The energy of the adsorbed complex less that of the reactants apart. It's negative where the gas binds, before it reacts. Only places near the reacting sites were searched.", "eV": {"r²SCAN+rVV10": -0.39, "HSE06-D3(BJ)": -0.3, "rev-vdW-DF2": -0.32, "RPBE": 0.05, "ωB97M-V on a cluster": -0.28}, "agreement": "The slab's 3 methods with dispersion agree on the sign, and span 0.09 eV, or 23% of r²SCAN+rVV10's value. RPBE, without dispersion, has the opposite sign to r²SCAN+rVV10.", "zero_point_term_to_add_eV": {"r²SCAN+rVV10": 0.02}}, {"quantity": "reaction energy", "definition": "The energy of the products apart less that of the reactants apart. It's negative where the step releases energy. The surface after was relaxed from this path's end, and may not be in its lowest form.", "eV": {"r²SCAN+rVV10": -0.03, "HSE06-D3(BJ)": 0.06, "rev-vdW-DF2": -0.07, "RPBE": -0.11, "ωB97M-V on a cluster": 0.04}, "agreement": "The slab's 3 methods with dispersion disagree on the sign, and span 0.13 eV. ωB97M-V on a cluster has the opposite sign to r²SCAN+rVV10.", "zero_point_term_to_add_eV": {"r²SCAN+rVV10": 0.0}}, {"quantity": "reaction energy to the lowest product found", "definition": "The same equation's energy, to the lowest product of a separate search over sites and conformers, which a learned potential proposed and DFT relaxed. No path to that product was calculated. This case's series take this value. Its route or site: directly. In it O85 is bonded to C116 and Si61; C116 is bonded to H117, F120, O85 and F119.", "eV": {"r²SCAN+rVV10": -0.09, "HSE06-D3(BJ)": 0.01, "rev-vdW-DF2": -0.12, "RPBE": -0.18}, "agreement": "The slab's 3 methods with dispersion lie on both sides of zero, and span 0.13 eV. RPBE, without dispersion, has the same sign as r²SCAN+rVV10."}, {"quantity": "reaction energy before anything leaves", "definition": "The energy of the path's end less that of the reactants apart.", "eV": {"r²SCAN+rVV10": -0.55, "HSE06-D3(BJ)": -0.34, "rev-vdW-DF2": -0.44, "RPBE": 0.17, "ωB97M-V on a cluster": -0.38}, "agreement": "The slab's 3 methods with dispersion agree on the sign, and span 0.21 eV, or 38% of r²SCAN+rVV10's value. RPBE, without dispersion, has the opposite sign to r²SCAN+rVV10.", "zero_point_term_to_add_eV": {"r²SCAN+rVV10": 0.03}}, {"quantity": "desorption energy of what leaves", "definition": "The energy of the products apart less that of the path's end. It includes the surface's relaxation afterwards, and no barrier to it was searched for.", "eV": {"r²SCAN+rVV10": 0.52, "HSE06-D3(BJ)": 0.4, "rev-vdW-DF2": 0.37, "RPBE": -0.28, "ωB97M-V on a cluster": 0.42}, "agreement": "The slab's 3 methods with dispersion agree on the sign, and span 0.15 eV, or 29% of r²SCAN+rVV10's value. RPBE, without dispersion, has the opposite sign to r²SCAN+rVV10.", "zero_point_term_to_add_eV": {"r²SCAN+rVV10": -0.03}}], "rate_constants": {"about": "log₁₀ of rates in s⁻¹ over one saddle at one site, by harmonic transition-state theory. Each takes its method's energies, and r²SCAN+rVV10's quantum vibrations of the atoms that the zero-point terms cover, with those under 50 cm⁻¹ raised to that. The spread is that of the methods with dispersion. It isn't the whole error, since tunnelling, other paths, anharmonic motion and the other atoms' entropy are left out. None is given where a barrier is too low for the theory, or from a molecule that the method binds by under 3kT. They haven't been checked against measurements, and aren't rates of growth or etching.", "tables": [{"of": "From the gas over the saddle. It's for a free site and an ideal gas at 1 Torr, and holds while adsorbed molecules mostly desorb again. None is given where they would mostly fill the site. ", "rates": [{"celsius": 25, "log10_per_second": {"r²SCAN+rVV10": -35.4, "HSE06-D3(BJ)": -42.7, "rev-vdW-DF2": -37.2, "RPBE": -58.5, "ωB97M-V on a cluster": -39.5}, "spread_in_decades": 7.3}, {"celsius": 250, "log10_per_second": {"r²SCAN+rVV10": -20.3, "HSE06-D3(BJ)": -24.5, "rev-vdW-DF2": -21.4, "RPBE": -33.5, "ωB97M-V on a cluster": -22.7}, "spread_in_decades": 4.2}, {"celsius": 600, "log10_per_second": {"r²SCAN+rVV10": -12.1, "HSE06-D3(BJ)": -14.6, "rev-vdW-DF2": -12.7, "RPBE": -20.0, "ωB97M-V on a cluster": -13.5}, "spread_in_decades": 2.5}]}, {"of": "From the adsorbed complex over the saddle. The molecule can desorb instead, so this doesn't rank gases by how readily they react. ", "rates": [{"celsius": 25, "log10_per_second": {"r²SCAN+rVV10": -30.7, "HSE06-D3(BJ)": -36.5, "rev-vdW-DF2": -31.4, "RPBE": null, "ωB97M-V on a cluster": -33.0}, "spread_in_decades": 5.8}, {"celsius": 250, "log10_per_second": {"r²SCAN+rVV10": -13.3, "HSE06-D3(BJ)": -16.6, "rev-vdW-DF2": -13.7, "RPBE": null, "ωB97M-V on a cluster": -14.6}, "spread_in_decades": 3.3}, {"celsius": 600, "log10_per_second": {"r²SCAN+rVV10": -4.0, "HSE06-D3(BJ)": -6.0, "rev-vdW-DF2": -4.2, "RPBE": null, "ωB97M-V on a cluster": -4.8}, "spread_in_decades": 2.0}]}, {"of": "Backwards from the path's end over the saddle. The molecule can desorb instead, so this doesn't rank gases by how readily they react. ", "rates": [{"celsius": 25, "log10_per_second": {"r²SCAN+rVV10": -32.9, "HSE06-D3(BJ)": -36.6, "rev-vdW-DF2": -32.8, "RPBE": null, "ωB97M-V on a cluster": -34.0}, "spread_in_decades": 3.8}, {"celsius": 250, "log10_per_second": {"r²SCAN+rVV10": -14.3, "HSE06-D3(BJ)": -16.4, "rev-vdW-DF2": -14.2, "RPBE": null, "ωB97M-V on a cluster": -14.9}, "spread_in_decades": 2.2}, {"celsius": 600, "log10_per_second": {"r²SCAN+rVV10": -4.3, "HSE06-D3(BJ)": -5.6, "rev-vdW-DF2": -4.3, "RPBE": null, "ωB97M-V on a cluster": -4.7}, "spread_in_decades": 1.3}]}]}, "notes": ["Where two minima follow each other on the path, the saddle between them wasn't located. They can differ in conformation or in bonding."], "states": {"about": "All of these are r²SCAN+rVV10's, unless a key names another method. An atom's number is its place in the cell, and a bonded neighbour is any atom within about 1.3 times the sum of the covalent radii, which at a saddle can be a mere contact. Energies count from the surface before the step, with any arriving gas far away. An imaginary wavenumber is from DFT's curvature along a direction that the optimiser's model gave, so its size is roughly a lower limit. Stiff vibrations are the harmonic ones above 1300 cm⁻¹, of the atoms around the reacting bonds alone. A slab's gap and edges are those of the whole thin slab at its k-points, surface states and underside included, so they aren't the material's own. Where a molecule has no bound empty level, its LUMO is a state of its box. The dipole is the whole cell's, and is positive where its positive end is on top. Bader's charges are from VASP's smooth valence density, in basins that critic2 found, and in tests lay up to 0.23 e from those of our DFT code (about 6% of Si's, and 10% of H's). ", "in_order": [{"state": "the surface before the step", "is": "a minimum", "lengths_Å": {"Si81–O85": 1.59}, "bonded_neighbours_Å": {"Si81": "F111 1.57, F114 1.57, F112 1.57, O85 1.59", "O85": "Si81 1.59, Si61 1.62"}, "bader_charges_e": {"Si81": 3.28, "O85": -1.62}, "gap_eV": {"r²SCAN+rVV10": 6.63, "HSE06-D3(BJ)": 7.73}, "band_edges_from_the_vacuum_eV": {"r²SCAN+rVV10": {"highest_filled": -8.26, "lowest_empty": -1.62}, "HSE06-D3(BJ)": {"highest_filled": -9.2, "lowest_empty": -1.47}}, "dipole_e_Å": -0.17, "angles_deg": {"Si81–O85–Si61": 147}}, {"state": "the arriving gas", "is": "a molecule of CHF₃", "lengths_Å": {"F118–C116": 1.34}, "stiff_vibrations_per_cm": [1368, 1372, 3106], "bonded_neighbours_Å": {"C116": "H117 1.09, F118 1.34, F120 1.34, F119 1.34", "F118": "C116 1.34"}, "bader_charges_e": {"C116": 1.88, "F118": -0.67}, "homo_lumo_gap_eV": {"r²SCAN+rVV10": 9.81, "HSE06-D3(BJ)": 10.62}}, {"state": "the adsorbed complex", "is": "a minimum off the path, the lowest that was found with the gas whole, which may lie at another site", "energy_eV": -0.39, "lengths_Å": {"F118–C116": 1.33, "F120–H102": 2.17, "H117–F112": 2.44}, "stiff_vibrations_per_cm": [1349, 1375, 3147], "bonded_neighbours_Å": {"H102": "O98 0.96", "F112": "Si81 1.57", "C116": "H117 1.09, F118 1.33, F119 1.35, F120 1.35", "H117": "C116 1.09", "F118": "C116 1.33", "F120": "C116 1.35"}, "bader_charges_e": {"H102": 0.7, "F112": -0.84, "C116": 1.85, "H117": 0.14, "F118": -0.66, "F120": -0.68, "sum over the atoms from the gas": -0.01}, "gap_eV": {"r²SCAN+rVV10": 6.62, "HSE06-D3(BJ)": 7.76}, "dipole_e_Å": -0.28}, {"state": "the path's start", "is": "a minimum", "energy_eV": -0.31, "lengths_Å": {"Si81–F118": 3.22, "O85–C116": 4.24, "F118–C116": 1.35, "Si81–O85": 1.59}}, {"state": "the saddle", "is": "a saddle", "energy_eV": 2.09, "lengths_Å": {"Si81–F118": 1.67, "O85–C116": 2.68, "F118–C116": 2.6, "Si81–O85": 1.81}, "angles_deg": {"C116–F118–Si81": 96, "O85–Si81–F118": 87, "F118–C116–O85": 54, "Si81–O85–C116": 90}, "stiff_vibrations_per_cm": [1327, 1504, 2592], "bonded_neighbours_Å": {"Si81": "F111 1.63, F118 1.67, F112 1.69, F114 1.71, O85 1.81, O78 1.87", "O85": "Si61 1.60, Si81 1.81", "C116": "H117 1.13, F119 1.25, F120 1.25", "F118": "Si81 1.67"}, "bader_charges_e": {"Si81": 3.32, "O85": -1.56, "C116": 1.59, "F118": -0.84}, "gap_eV": {"r²SCAN+rVV10": 2.45, "HSE06-D3(BJ)": 3.77}, "dipole_e_Å": -0.1, "other_bonds_since_the_reactants": "O78–Si81 formed"}, {"state": "intermediate 1", "is": "a minimum", "energy_eV": 0.08, "lengths_Å": {"Si81–F118": 1.59, "O85–C116": 1.37, "F118–C116": 2.99, "Si81–O85": 3.12}, "other_bonds_since_the_reactants": "O78–Si81 formed"}, {"state": "the path's end", "is": "a minimum", "energy_eV": -0.55, "lengths_Å": {"Si81–F118": 1.56, "O85–C116": 1.35, "F118–C116": 3.55, "Si81–O85": 4.54}, "stiff_vibrations_per_cm": [1361, 1381, 3103], "bonded_neighbours_Å": {"Si81": "F112 1.56, F118 1.56, F114 1.57, F111 1.57", "O85": "C116 1.35, Si61 1.64", "C116": "H117 1.09, O85 1.35, F119 1.36, F120 1.36", "F118": "Si81 1.56"}, "bader_charges_e": {"Si81": 3.29, "O85": -1.41, "C116": 1.79, "F118": -0.84}, "gap_eV": {"r²SCAN+rVV10": 6.7, "HSE06-D3(BJ)": 7.79}, "dipole_e_Å": -0.18}, {"state": "the surface after the step", "is": "a minimum", "lengths_Å": {"O85–C116": 1.35}, "stiff_vibrations_per_cm": [1361, 1383, 3097], "bonded_neighbours_Å": {"O85": "C116 1.35, Si61 1.63", "C116": "H117 1.09, F119 1.35, F120 1.37, O85 1.35"}, "bader_charges_e": {"O85": -1.41, "C116": 1.81}, "gap_eV": {"r²SCAN+rVV10": 6.67, "HSE06-D3(BJ)": 7.75}, "band_edges_from_the_vacuum_eV": {"r²SCAN+rVV10": {"highest_filled": -8.16, "lowest_empty": -1.49}, "HSE06-D3(BJ)": {"highest_filled": -9.1, "lowest_empty": -1.36}}, "dipole_e_Å": -0.1}, {"state": "the leaving gas", "is": "a molecule of SiF₄", "lengths_Å": {"Si81–F118": 1.56}, "bonded_neighbours_Å": {"Si81": "F114 1.56, F112 1.56, F111 1.56, F118 1.56", "F118": "Si81 1.56"}, "bader_charges_e": {"Si81": 3.3, "F118": -0.82}, "homo_lumo_gap_eV": {"r²SCAN+rVV10": 10.5, "HSE06-D3(BJ)": 11.51}}]}, "structures": {"about": "Positions in Å of the reacting groups and the atoms that hold them, with the vacuum along +z. The minima and saddles are r²SCAN+rVV10's. The slab is periodic in its plane, so two bonded atoms may be printed a cell apart.", "the path's start": "Si61 7.40 14.25 11.83; O78 3.49 12.94 12.52; Si81 5.69 13.74 14.37; O85 6.29 13.73 12.90; F111 4.48 14.73 14.54; F112 6.78 14.21 15.40; F114 5.20 12.31 14.77; C116 9.12 12.28 15.71; H117 9.15 13.36 15.77; F118 8.30 11.89 14.71; F119 8.66 11.74 16.85; F120 10.33 11.78 15.46", "the saddle": "Si61 7.21 14.23 11.98; O78 3.81 12.89 12.31; Si81 4.62 13.42 13.91; O85 6.21 13.57 13.04; F111 4.19 14.95 13.58; F112 5.36 13.84 15.37; F114 3.12 13.15 14.67; C116 7.40 12.22 15.03; H117 6.57 12.93 15.33; F118 5.00 11.81 14.13; F119 7.30 10.97 15.07; F120 8.56 12.61 14.75", "the path's end": "Si61 7.42 14.24 11.84; O78 3.51 13.24 12.52; Si81 4.10 10.47 15.28; O85 6.29 13.62 12.84; F111 3.69 11.85 15.91; F112 5.38 9.96 16.01; F114 2.91 9.47 15.50; C116 6.20 13.69 14.19; H117 5.22 14.03 14.51; F118 4.35 10.69 13.76; F119 6.45 12.47 14.73; F120 7.16 14.53 14.69"}, "run_times": ["search for the lowest product with the learned potential PET-MAD and D3(BJ), 3 runs (113 to 120 atoms): 474 to 801 s each on 16 vCPUs (AMD EPYC).", "relaxations with the learned potential PET-MAD and D3(BJ) (115 atoms): 637 s on 8 vCPUs (AMD EPYC).", "search for the step's paths with the learned potential PET-MAD and D3(BJ) (120 atoms): 6,283 s on 16 vCPUs (AMD EPYC).", "starts for a second search with the learned potential PET-MAD and D3(BJ) (120 atoms): 501 s on 8 vCPUs (AMD EPYC).", "searches for saddles and their ends with a learned potential, and not DFT (120 atoms): 91 s on one shared H100.", "single points on a second search's paths with the learned potential PET-MAD and D3(BJ) (120 atoms): 137 s on 4 vCPUs (AMD EPYC).", "first guesses at the step's saddles with the learned potential PET-MAD and D3(BJ) (120 atoms): 659 s on 16 vCPUs (AMD EPYC).", "relaxations with a learned potential, and not DFT (115 atoms): 33 s on one shared H100.", "checks of the proposed structures with the learned potential PET-MAD and D3(BJ) (120 atoms): 57 s on 8 vCPUs (AMD EPYC).", "single points of a molecule or a capped cluster in HSE06-D3(BJ), ωB97M-V, r²SCAN+rVV10, in a triple-zeta basis, in PySCF, 4 runs (5 to 15 atoms): 31 to 91 s each on 8 vCPUs (AMD EPYC, Intel Xeon).", "single points of a molecule or a capped cluster in HSE06-D3(BJ), ωB97M-V, r²SCAN+rVV10, in a triple-zeta basis, in PySCF, 3 runs (20 atoms): 165 to 183 s each on 16 vCPUs (AMD EPYC, Intel Xeon)."]}